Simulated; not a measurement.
{"formula": "Li3SbS3", "space_group": "Pna2_1", "property": "infrared spectrum", "method": {"name": "r²SCAN, from the harmonic vibrations at Γ and the Born charges", "program": "dft", "known_error": "In our tests of r²SCAN on 200 measured infrared and Raman lines of 41 crystals, half of the frequencies were within 1.6% and nine in ten within 7%, soft ones worst, but no intensity was compared with a measurement."}, "notes": ["By symmetry, the optical modes are 21A2, seen in Raman spectra alone; and 20A1 + 20B1 + 20B2, seen in both Raman and infrared spectra.", "Only a few kinds of bond are examined in naming a mode's motion, so it may also stretch others.", "The lines are at their harmonic, transverse frequencies. Stability away from Γ wasn't calculated. Intensities are areas, averaged over directions and for a mole of the formula as it's written. A relative one has the largest as 100, and is null where symmetry forbids the line. Brackets give the direction of the field that is absorbed. Only the main shares of the kinetic energy are given.", "The values leave out spin–orbit coupling.", "The remaining notes are on the crystal's structure and ground state.", "The gap in r²SCAN is typically 20 to 30% too narrow, by our tests."], "caution": "The crystal's structure or ground state is in some doubt; see the notes after the results.", "structure": {"cell": {"a": 8.005, "b": 6.796, "c": 10.128}, "sites": [["Li", "4a", 0.06, 0.0436, 0], ["Li", "4a", 0.0888, 0.3458, 0.4585], ["Li", "4a", 0.2431, 0.3747, 0.1588], ["Sb", "4a", 0.2368, 0.3948, 0.7751], ["S", "4a", 0.0368, 0.1384, 0.2663], ["S", "4a", 0.1607, 0.696, 0.4583], ["S", "4a", 0.178, 0.7041, 0.0818]], "relaxed_in": "r²SCAN", "starting_structure": "a calculated one from the Materials Project"}, "values": {"infrared_active_lines": 60, "strongest_line_cm-1": 293, "its_intensity_km_per_mol": 485, "total_intensity_km_per_mol": 2978, "highest_polar_longitudinal_frequency_cm-1": 446, "lines": [{"frequency_cm-1": 55, "symmetry": "A1 (∥ c)", "relative_intensity": 0, "raman_active": true, "kinetic_energy": "Sb 68%, S 28%"}, {"frequency_cm-1": 63, "symmetry": "A2", "relative_intensity": null, "raman_active": true, "kinetic_energy": "Sb 71%, S 21%"}, {"frequency_cm-1": 70, "symmetry": "A2", "relative_intensity": null, "raman_active": true, "kinetic_energy": "Sb 76%, S 22%"}, {"frequency_cm-1": 71, "symmetry": "A1 (∥ c)", "relative_intensity": 3, "raman_active": true, "kinetic_energy": "Sb 61%, S 33%"}, {"frequency_cm-1": 71, "symmetry": "B1 (∥ a)", "relative_intensity": 0, "raman_active": true, "kinetic_energy": "Sb 78%, S 20%"}, {"frequency_cm-1": 71, "symmetry": "B2 (∥ b)", "relative_intensity": 0, "raman_active": true, "kinetic_energy": "Sb 61%, S 24%"}, {"frequency_cm-1": 75, "symmetry": "B1 (∥ a)", "relative_intensity": 0, "raman_active": true, "kinetic_energy": "Sb 57%, S 36%"}, {"frequency_cm-1": 79, "symmetry": "B2 (∥ b)", "relative_intensity": 0, "raman_active": true, "kinetic_energy": "Sb 71%, S 22%"}, {"frequency_cm-1": 86, "symmetry": "A1 (∥ c)", "relative_intensity": 10, "raman_active": true, "kinetic_energy": "S 71%"}, {"frequency_cm-1": 88, "symmetry": "A2", "relative_intensity": null, "raman_active": true, "kinetic_energy": "S 43%, Sb 36%, Li 22%"}, {"frequency_cm-1": 94, "symmetry": "A2", "relative_intensity": null, "raman_active": true, "kinetic_energy": "Sb 46%, S 32%, Li 22%"}, {"frequency_cm-1": 99, "symmetry": "B1 (∥ a)", "relative_intensity": 0, "raman_active": true, "kinetic_energy": "S 73%"}, {"frequency_cm-1": 102, "symmetry": "B2 (∥ b)", "relative_intensity": 0, "raman_active": true, "kinetic_energy": "S 61%, Sb 24%"}, {"frequency_cm-1": 103, "symmetry": "A1 (∥ c)", "relative_intensity": 3, "raman_active": true, "kinetic_energy": "S 79%, Li 18%"}, {"frequency_cm-1": 104, "symmetry": "A2", "relative_intensity": null, "raman_active": true, "kinetic_energy": "S 60%, Li 40%", "motion": "stretches Li–S"}, {"frequency_cm-1": 115, "symmetry": "B1 (∥ a)", "relative_intensity": 1, "raman_active": true, "kinetic_energy": "S 75%"}, {"frequency_cm-1": 120, "symmetry": "B2 (∥ b)", "relative_intensity": 2, "raman_active": true, "kinetic_energy": "S 69%, Sb 20%"}, {"frequency_cm-1": 127, "symmetry": "A1 (∥ c)", "relative_intensity": 34, "raman_active": true, "kinetic_energy": "Li 69%, S 27%", "motion": "stretches Li–S"}, {"frequency_cm-1": 128, "symmetry": "A2", "relative_intensity": null, "raman_active": true, "kinetic_energy": "S 79%, Li 16%"}, {"frequency_cm-1": 131, "symmetry": "B1 (∥ a)", "relative_intensity": 0, "raman_active": true, "kinetic_energy": "S 49%, Li 29%, Sb 22%"}, {"frequency_cm-1": 138, "symmetry": "B2 (∥ b)", "relative_intensity": 4, "raman_active": true, "kinetic_energy": "Li 53%, S 37%", "motion": "stretches Li–S"}, {"frequency_cm-1": 144, "symmetry": "B1 (∥ a)", "relative_intensity": 0, "raman_active": true, "kinetic_energy": "S 81%, Li 15%"}, {"frequency_cm-1": 153, "symmetry": "A1 (∥ c)", "relative_intensity": 0, "raman_active": true, "kinetic_energy": "S 51%, Li 27%, Sb 22%"}, {"frequency_cm-1": 162, "symmetry": "B2 (∥ b)", "relative_intensity": 0, "raman_active": true, "kinetic_energy": "S 84%"}, {"frequency_cm-1": 167, "symmetry": "A1 (∥ c)", "relative_intensity": 0, "raman_active": true, "kinetic_energy": "S 77%"}, {"frequency_cm-1": 169, "symmetry": "B1 (∥ a)", "relative_intensity": 0, "raman_active": true, "kinetic_energy": "S 79%, Li 20%"}, {"frequency_cm-1": 174, "symmetry": "A2", "relative_intensity": null, "raman_active": true, "kinetic_energy": "S 87%"}, {"frequency_cm-1": 179, "symmetry": "A2", "relative_intensity": null, "raman_active": true, "kinetic_energy": "S 84%"}, {"frequency_cm-1": 181, "symmetry": "A1 (∥ c)", "relative_intensity": 0, "raman_active": true, "kinetic_energy": "S 69%, Sb 16%, Li 15%"}, {"frequency_cm-1": 182, "symmetry": "B1 (∥ a)", "relative_intensity": 0, "raman_active": true, "kinetic_energy": "S 76%, Li 21%"}, {"frequency_cm-1": 182, "symmetry": "A2", "relative_intensity": null, "raman_active": true, "kinetic_energy": "S 62%, Li 35%"}, {"frequency_cm-1": 183, "symmetry": "B2 (∥ b)", "relative_intensity": 0, "raman_active": true, "kinetic_energy": "S 64%, Li 34%"}, {"frequency_cm-1": 196, "symmetry": "B1 (∥ a)", "relative_intensity": 0, "raman_active": true, "kinetic_energy": "Li 69%, S 25%", "motion": "stretches Li–S"}, {"frequency_cm-1": 198, "symmetry": "A1 (∥ c)", "relative_intensity": 2, "raman_active": true, "kinetic_energy": "S 74%, Li 25%"}, {"frequency_cm-1": 199, "symmetry": "B2 (∥ b)", "relative_intensity": 7, "raman_active": true, "kinetic_energy": "S 79%, Li 19%"}, {"frequency_cm-1": 206, "symmetry": "A2", "relative_intensity": null, "raman_active": true, "kinetic_energy": "S 67%, Li 31%"}, {"frequency_cm-1": 219, "symmetry": "B2 (∥ b)", "relative_intensity": 0, "raman_active": true, "kinetic_energy": "S 92%"}, {"frequency_cm-1": 231, "symmetry": "A1 (∥ c)", "relative_intensity": 2, "raman_active": true, "kinetic_energy": "Li 68%, S 32%", "motion": "stretches Li–S"}, {"frequency_cm-1": 236, "symmetry": "B1 (∥ a)", "relative_intensity": 29, "raman_active": true, "kinetic_energy": "Li 75%, S 24%", "motion": "stretches Li–S"}, {"frequency_cm-1": 249, "symmetry": "B2 (∥ b)", "relative_intensity": 0, "raman_active": true, "kinetic_energy": "Li 89%", "motion": "stretches Li–S"}, {"frequency_cm-1": 259, "symmetry": "A2", "relative_intensity": null, "raman_active": true, "kinetic_energy": "Li 66%, S 32%", "motion": "stretches Li–S"}, {"frequency_cm-1": 260, "symmetry": "A2", "relative_intensity": null, "raman_active": true, "kinetic_energy": "Li 83%", "motion": "stretches Li–S"}, {"frequency_cm-1": 260, "symmetry": "A1 (∥ c)", "relative_intensity": 3, "raman_active": true, "kinetic_energy": "Li 85%", "motion": "stretches Li–S"}, {"frequency_cm-1": 263, "symmetry": "B2 (∥ b)", "relative_intensity": 30, "raman_active": true, "kinetic_energy": "Li 74%, S 26%", "motion": "stretches Li–S"}, {"frequency_cm-1": 264, "symmetry": "B1 (∥ a)", "relative_intensity": 2, "raman_active": true, "kinetic_energy": "Li 79%, S 19%", "motion": "stretches Li–S"}, {"frequency_cm-1": 276, "symmetry": "A2", "relative_intensity": null, "raman_active": true, "kinetic_energy": "Li 77%, S 23%", "motion": "stretches Li–S"}, {"frequency_cm-1": 281, "symmetry": "B2 (∥ b)", "relative_intensity": 3, "raman_active": true, "kinetic_energy": "Li 55%, S 41%", "motion": "stretches Li–S"}, {"frequency_cm-1": 283, "symmetry": "A1 (∥ c)", "relative_intensity": 43, "raman_active": true, "kinetic_energy": "Li 49%, S 43%"}, {"frequency_cm-1": 284, "symmetry": "B1 (∥ a)", "relative_intensity": 29, "raman_active": true, "kinetic_energy": "Li 76%, S 23%", "motion": "stretches Li–S"}, {"frequency_cm-1": 293, "symmetry": "A1 (∥ c)", "relative_intensity": 100, "raman_active": true, "kinetic_energy": "S 60%, Li 31%", "motion": "stretches Sb–S"}, {"frequency_cm-1": 296, "symmetry": "A2", "relative_intensity": null, "raman_active": true, "kinetic_energy": "S 51%, Li 38%", "motion": "stretches Sb–S and Li–S"}, {"frequency_cm-1": 303, "symmetry": "A2", "relative_intensity": null, "raman_active": true, "kinetic_energy": "Li 63%, S 32%", "motion": "stretches Li–S"}, {"frequency_cm-1": 305, "symmetry": "B2 (∥ b)", "relative_intensity": 3, "raman_active": true, "kinetic_energy": "S 54%, Li 37%", "motion": "stretches Sb–S and Li–S"}, {"frequency_cm-1": 306, "symmetry": "A1 (∥ c)", "relative_intensity": 19, "raman_active": true, "kinetic_energy": "Li 83%, S 16%", "motion": "stretches Li–S"}, {"frequency_cm-1": 306, "symmetry": "B1 (∥ a)", "relative_intensity": 34, "raman_active": true, "kinetic_energy": "Li 48%, S 43%"}, {"frequency_cm-1": 308, "symmetry": "A2", "relative_intensity": null, "raman_active": true, "kinetic_energy": "S 54%, Li 34%", "motion": "stretches Sb–S and Li–S"}, {"frequency_cm-1": 316, "symmetry": "A1 (∥ c)", "relative_intensity": 0, "raman_active": true, "kinetic_energy": "Li 52%, S 43%", "motion": "stretches Li–S"}, {"frequency_cm-1": 316, "symmetry": "B1 (∥ a)", "relative_intensity": 26, "raman_active": true, "kinetic_energy": "Li 86%", "motion": "stretches Li–S"}, {"frequency_cm-1": 317, "symmetry": "B2 (∥ b)", "relative_intensity": 52, "raman_active": true, "kinetic_energy": "Li 67%, S 28%", "motion": "stretches Li–S"}, {"frequency_cm-1": 322, "symmetry": "B1 (∥ a)", "relative_intensity": 16, "raman_active": true, "kinetic_energy": "S 66%, Li 22%", "motion": "stretches Sb–S"}, {"frequency_cm-1": 325, "symmetry": "B2 (∥ b)", "relative_intensity": 8, "raman_active": true, "kinetic_energy": "Li 63%, S 31%", "motion": "stretches Li–S"}, {"frequency_cm-1": 327, "symmetry": "A1 (∥ c)", "relative_intensity": 10, "raman_active": true, "kinetic_energy": "Li 55%, S 37%", "motion": "stretches Li–S"}, {"frequency_cm-1": 332, "symmetry": "B2 (∥ b)", "relative_intensity": 10, "raman_active": true, "kinetic_energy": "Li 64%, S 26%"}, {"frequency_cm-1": 337, "symmetry": "B2 (∥ b)", "relative_intensity": 2, "raman_active": true, "kinetic_energy": "S 74%, Li 15%", "motion": "stretches Sb–S"}, {"frequency_cm-1": 339, "symmetry": "A2", "relative_intensity": null, "raman_active": true, "kinetic_energy": "Li 74%, S 25%", "motion": "stretches Li–S"}, {"frequency_cm-1": 339, "symmetry": "A1 (∥ c)", "relative_intensity": 2, "raman_active": true, "kinetic_energy": "S 55%, Li 38%"}, {"frequency_cm-1": 342, "symmetry": "B1 (∥ a)", "relative_intensity": 14, "raman_active": true, "kinetic_energy": "S 54%, Li 37%", "motion": "stretches Li–S and Sb–S"}, {"frequency_cm-1": 349, "symmetry": "B1 (∥ a)", "relative_intensity": 2, "raman_active": true, "kinetic_energy": "S 49%, Li 41%"}, {"frequency_cm-1": 354, "symmetry": "A2", "relative_intensity": null, "raman_active": true, "kinetic_energy": "S 64%, Li 28%", "motion": "stretches Sb–S and Li–S"}, {"frequency_cm-1": 357, "symmetry": "A1 (∥ c)", "relative_intensity": 3, "raman_active": true, "kinetic_energy": "Li 60%, S 36%", "motion": "stretches Li–S"}, {"frequency_cm-1": 361, "symmetry": "B2 (∥ b)", "relative_intensity": 52, "raman_active": true, "kinetic_energy": "Li 81%, S 17%", "motion": "stretches Li–S"}, {"frequency_cm-1": 365, "symmetry": "B2 (∥ b)", "relative_intensity": 7, "raman_active": true, "kinetic_energy": "Li 88%", "motion": "stretches Li–S"}, {"frequency_cm-1": 368, "symmetry": "A2", "relative_intensity": null, "raman_active": true, "kinetic_energy": "Li 72%, S 23%", "motion": "stretches Li–S"}, {"frequency_cm-1": 372, "symmetry": "A1 (∥ c)", "relative_intensity": 0, "raman_active": true, "kinetic_energy": "Li 90%", "motion": "stretches Li–S"}, {"frequency_cm-1": 380, "symmetry": "A2", "relative_intensity": null, "raman_active": true, "kinetic_energy": "Li 76%, S 18%", "motion": "stretches Li–S"}, {"frequency_cm-1": 383, "symmetry": "B1 (∥ a)", "relative_intensity": 11, "raman_active": true, "kinetic_energy": "Li 71%, S 24%", "motion": "stretches Li–S"}, {"frequency_cm-1": 394, "symmetry": "A2", "relative_intensity": null, "raman_active": true, "kinetic_energy": "Li 90%", "motion": "stretches Li–S"}, {"frequency_cm-1": 395, "symmetry": "A1 (∥ c)", "relative_intensity": 0, "raman_active": true, "kinetic_energy": "Li 92%", "motion": "stretches Li–S"}, {"frequency_cm-1": 398, "symmetry": "B1 (∥ a)", "relative_intensity": 0, "raman_active": true, "kinetic_energy": "Li 76%, S 23%", "motion": "stretches Li–S"}, {"frequency_cm-1": 401, "symmetry": "B1 (∥ a)", "relative_intensity": 1, "raman_active": true, "kinetic_energy": "Li 90%", "motion": "stretches Li–S"}, {"frequency_cm-1": 407, "symmetry": "B2 (∥ b)", "relative_intensity": 28, "raman_active": true, "kinetic_energy": "Li 87%", "motion": "stretches Li–S"}]}, "ground_state": {"method": "r²SCAN", "program": "dft", "energy_above_hull_meV_per_atom": 0, "magnetic_order": "none"}, "notes_on_the_results": {"notes": ["The Born charges, as means over directions and each element's atoms, are 1.12 for Li, 2.43 for Sb and −1.93 for S. A line's dipole needn't follow from the mean Born charges, since their principal values run from 0.73 to 1.42 for Li, from 1.75 to 3.01 for Sb and from −2.96 to −1.34 for S.", "The remaining notes are on the crystal's structure and ground state.", "Learned potentials relaxed some other structures of this formula and put them higher, and DFT didn't calculate them, so one may still be lower."]}, "run_times": {"this_property": ["r²SCAN DFPT Γ-point phonons, permittivity and Born charges with their ground state (28 atoms, 36 k-points, further k-points of its own for the field's response): 3.4 min on 16 vCPUs (Intel Xeon)."]}}